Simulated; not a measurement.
{"fragment": "AlH(CH3)2Cl", "formula": "AlC2H7Cl", "face": "NiAl(110)", "about": "Part of a network of reactions for the thermal atomic layer deposition of NiAl on itself. The slab was cut from the crystal at rev-vdW-DF2's lattice (a = 2.881 Å), and is 6.2 Å thick, with its lowest 50% of atoms held and Al and Ni outermost. In rev-vdW-DF2 it had the lowest surface energy of 8 endings of 5 low-index faces that aren't polar, each in its smallest cell, at chemical potentials midway between those of the film's equilibria with its two neighbouring solids. In rev-vdW-DF2's tests of this slab with Cl, CO and an adatom, a finer k-mesh than the energies' moved an energy of adsorption by up to 0.02 eV (1.2%), a wider cell (where the site was the same) by 0.01 eV (1.1%), and more held layers by 0.04 eV (2.9%), where the percentages are of those energies' mean size.", "method": "Plane-wave PAW DFT. rev-vdW-DF2 made the structures and vibrations, from starts that learned potentials proposed, and r²SCAN+rVV10, optB88-vdW and RPBE are single points on those structures. optB88-vdW is close kin to rev-vdW-DF2, so their agreement shows little, and RPBE has no dispersion, so it binds large fragments too weakly. A star marks what is adsorbed. Each fragment is alone in its cell on a clean face, where a film that grows is crowded and rough. Energies are electronic, with no zero-point energy unless they say so. The slab is Al32Ni32, with its lowest 32 atoms held, in a cell of 0.94 nm² by 25 Å, with a dipole correction. Its k-mesh is 2×2 shifted for structures and 3×3 for energies, which are extrapolated from a Gaussian smearing of 0.2 eV. Each energy had a search for lower electronic states. rev-vdW-DF2's also tested for a magnet, and the other methods have spin only where it found one. Free molecules and solids were relaxed in rev-vdW-DF2 too, in cells and meshes of their own, and each method has one cutoff for them and the slab. Atoms count as bonded within 1.22 times the sum of their covalent radii plus 0.1 Å, and hollows of different stacking aren't told apart. Wavenumbers are with the slab held still, so by the reduced mass the stretch of a bond to one of its atoms is too low, by up to about half where that atom is much the lighter.", "search": "The learned potential PET-MAD relaxed 112 starts, which were made by docking it at random sites. It then tried 64 changes to the lowest. Another learned potential relaxed 144 more starts. DFT relaxed 5 of the proposed structures.", "known_errors": ["Against 9 binding energies of H, O and small molecules on Ru, Rh and Ir, derived from measurements, the mean absolute error was 0.33 eV (29% of the mean size) in rev-vdW-DF2, 0.49 (43%) in r²SCAN+rVV10, 0.33 (29%) in optB88-vdW and 0.29 (25%) in RPBE. In rev-vdW-DF2, all of them were too strong. RPBE's error is mostly that of NH₃ and two alkanes, which it binds too weakly or not at all. In rev-vdW-DF2, 7 differences between them of over 0.2 eV (0.61 on average) were 25% off, and 100% had the right sign. So rev-vdW-DF2 missed our pass mark (0.2 eV and 25%, with differences under 50% off and 85% right in sign). Trends between faces are barely tested. No measured case had a halogen, a precursor or a large ligand, or was on Mo or a compound.", "In all 26 whole reactions that were checked against tabulated enthalpies (of metal halides, carbonyls and RuO₄), all four methods put the way from the gaseous precursor to the film too far uphill, by a mean 1.6 to 1.9 eV a molecule (47% to 57% of the mean size). Their spread doesn't show this error, and how it's shared among the steps is unknown.", "A random 75 early fragments were searched again, about three times as hard and from another seed. In rev-vdW-DF2 that found a state over 0.1 eV lower (3% of a mean formation energy) in 6 of them, by at most 0.8 eV. The larger ones among them had had about 50 to 65 starts on PET-MAD, where later ones have 112."], "first_starts_that_became_something_else_on_PET-MAD": {"Al(CH3)2Cl* + H*": 70, "AlH(CH3)2* + Cl*": 20, "AlH(CH3)Cl* + CH3*": 4}, "formation_energy_eV": {"reaction": "Al(solid) + 2 CH4(g) + HCl(g) → AlH(CH3)2Cl* + H2(g)", "rev-vdW-DF2": -0.63, "r²SCAN+rVV10": -0.62, "optB88-vdW": -0.99, "RPBE": 0.31, "range": "1.30 eV, 204% of their mean size (0.37 eV without RPBE)", "signs": "differ, but only by RPBE's"}, "in_rev-vdW-DF2": {"bonded": "Cl to 1 Al; H to 1 Al", "bonds_to_the_slab_Å": {"Cl10–Al(s)": [2.42], "H11–Al(s)": [1.72]}, "own_bonds_Å": {"Al1–C2": 1.96, "Al1–C6": 1.96, "Al1–Cl10": 2.32, "Al1–H11": 1.72}, "bader_charge_e": -0.84, "bader_charges_e": {"Al1": 2.27, "C2": -0.71, "C6": -0.72, "Cl10": -0.85}, "work_function_eV": {"clean": 4.89, "with_it": 4.96}, "largest_move_of_a_slab_atom_Å": 0.17, "wavenumbers_cm-1": "9i 41 49 70 90 105 113 125 145 170 211 298 468 552 596 614 660 692 707 752 1174 1179 1393 1394 1400 1403 1737 2919 2929 2992 2998 3003 3007", "poses_and_their_eV_above_it_on_the_structures_mesh": [["Cl to 1 Al; H to 1 Al", 0.0], ["Cl to 1 Ni; H to 1 Al", 0.14]], "structure_Å": "Al1 0.00 0.00 3.31; C2 -0.93 1.25 4.49; H3 -0.28 2.09 4.78; H4 -1.26 0.76 5.42; H5 -1.82 1.68 4.00; C6 1.66 -0.97 3.66; H7 1.64 -1.47 4.64; H8 1.84 -1.75 2.90; H9 2.53 -0.30 3.65; Cl10 -1.58 -1.53 2.58; H11 0.17 0.87 1.84; Al(s) -1.50 -1.57 0.17; Al(s) 0.19 0.80 0.12"}, "doubts": ["Some of these results are doubtful; see the notes after them."], "notes_on_the_results": {"doubts": ["In DFT 2 of its 5 starts didn't stay whole, and the lowest of those became Al(CH3)2Cl* + H*, so this minimum may be a high and short-lived one, whose energy is no guide to how strongly the face binds it."]}, "run_times": ["a search for a fragment's poses with the learned potential PET-MAD (75 atoms): 469 s on 16 vCPUs (AMD EPYC).", "relaxations with a learned potential, and not DFT (75 atoms): 45 s on one shared H100.", "rev-vdW-DF2 relaxation of a slab, 6 runs (64 to 75 atoms): 23 to 226 s each on 16 vCPUs (AMD EPYC).", "rev-vdW-DF2 single point on a slab, with a search for lower electronic states, 3 runs (64 to 75 atoms): 12 to 259 s each on 16 vCPUs (AMD EPYC).", "r²SCAN+rVV10 single point on a slab, with a search for lower electronic states, 2 runs (64 to 75 atoms): 68 to 150 s each on 16 vCPUs (AMD EPYC).", "optB88-vdW single point on a slab, with a search for lower electronic states, 2 runs (64 to 75 atoms): 25 to 52 s each on 16 vCPUs (AMD EPYC).", "RPBE single point on a slab, with a search for lower electronic states, 2 runs (64 to 75 atoms): 17 to 34 s each on 16 vCPUs (AMD EPYC).", "rev-vdW-DF2 force constants of an adsorbate by finite differences in the DFT code, 2 runs (75 atoms): 354 to 442 s each on 16 vCPUs (AMD EPYC)."]}